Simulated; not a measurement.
{"formula": "Ba2ZrTe2S2", "space_group": "I4/mmm", "property": "dielectric response", "method": {"name": "r²SCAN perturbation theory for the field, and r²SCAN+rVV10 finite displacements for the vibrations, at 0 K", "program": "dft", "known_error": "In our tests against measurements, in r²SCAN, electronic permittivities were typically 5% off (81 crystals)."}, "notes": ["The remaining notes are on the crystal's structure and ground state.", "With spin–orbit coupling a gap in r²SCAN+rVV10 is usually too narrow, so it needn't be nearer the real one than the gap without."], "caution": "Some of these results are doubtful; see the notes after them.", "structure": {"cell": {"a": 5.026, "c": 17.404}, "sites": [["Ba", "4e", 0, 0, 0.3692], ["Zr", "2a", 0, 0, 0], ["Te", "4e", 0, 0, 0.1684], ["S", "4c", 0, 0.5, 0]], "relaxed_in": "r²SCAN+rVV10", "starting_structure": "a guess, made by putting other elements into another crystal's structure, and relaxing or resizing it with learned potentials"}, "values": {"static_permittivity": null, "electronic_permittivity": null, "ionic_permittivity": null, "refractive_index": null, "principal_refractive_indices": null, "birefringence": null, "reflectance_below_the_gap": null, "electronic_polarisability_Å3_per_formula_unit": null, "static_permittivity_tensor": null, "electronic_permittivity_tensor": null, "born_charges_e": null, "infrared_active_frequencies_cm-1": null, "permittivity_that_each_adds": null, "other_optical_frequencies_cm-1": null, "highest_polar_longitudinal_frequency_cm-1": null}, "ground_state": {"method": "r²SCAN+rVV10", "program": "dft", "energy_above_hull_meV_per_atom": 0, "magnetic_order": "none"}, "notes_on_the_results": {"notes": ["The numbers that follow are only as calculated, and are too unsure to count as results. In r²SCAN+rVV10 the least direct gap is only 0.23 eV, under our limit of 0.3 eV, below which the response to a field may not be converged.", "Electronic permittivity ε∞, with the ions held: 8.27 in the plane of a and b and 8.59 along c, with a mean of 8.38. Well below the gap and above the vibrations, the mean gives a refractive index of 2.894, and the birefringence is 0.055, with the higher index for a field along c. The least direct gap is only 0.23 eV in r²SCAN+rVV10, whose gaps are usually too narrow, so the electronic permittivity and the figures that grow with it may be too large. In our tests r²SCAN's ε∞ was 7% above measurement in GaAs, but 29% in Cu₂O, whose band edge has d states.", "Born charges in e, as means over directions: Ba +2.66, Zr +7.40 (principal values +5.84, +8.17 and +8.17), Te −2.85 (principal values −3.83, −2.36 and −2.36), S −3.50 (principal values −6.68, −2.10 and −1.74).", "Static permittivity, with the ions free and the cell held: 37.9 in the plane of a and b and 19.0 along c, with a mean of 31.6. Of the 23.2 that the ions add to the mean permittivity, 9.37 comes from the vibration at 111 cm⁻¹ (kinetic energy 85% S), 8.14 from that at 67 cm⁻¹ (59% Zr and 33% Te) and 2.11 from that at 318 cm⁻¹ (93% S). The polar vibrations' mean frequency, weighted by what each adds and taken over inverse squares, is 90 cm⁻¹.", "Optical vibrations at Γ, without the longitudinal shift, in cm⁻¹: 52 (×2), 67* (×2), 87* (×2), 91 (×2), 93*, 93, 111* (×2), 136, 146, 148*, 185*, 318* (×2). Those marked * are infrared-active. The lowest optical vibration's kinetic energy is 58% Ba and 42% Te, and the highest one's 93% S. With the field that a long polar wave brings, the highest frequency in any direction is 386 cm⁻¹, and that vibration's kinetic energy is 83% S and 16% Zr.", "Spin–orbit coupling closes the gap in r²SCAN+rVV10, so these values, which leave it out, may be far off.", "The remaining notes are on the crystal's structure and ground state.", "In r²SCAN+rVV10, a gap as narrow as this crystal's is often half the real one, or less."]}, "run_times": {"this_property": ["r²SCAN+rVV10 finite-difference Γ-point phonons with their ground state (7 atoms, 243 k-points): 45 s on 16 vCPUs (AMD EPYC).", "r²SCAN DFPT permittivity and Born charges with their ground state (7 atoms, 243 k-points, further k-points of its own for the field's response): 35 s on 16 vCPUs (AMD EPYC).", "Together these used 21 vCPU-minutes."]}}